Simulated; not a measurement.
{"formula": "BaAu6Al", "space_group": "R-3m", "property": "electric field gradients and quadrupole couplings", "method": {"name": "r²SCAN", "program": "dft", "known_error": "These runs use's own PAW data, which differ from the ground state's."}, "notes": ["The gradients are for atoms at rest. Vzz is the tensor's principal value of largest size. A coupling is the size of eQVzz/h, for the isotope's tabulated quadrupole moment Q (Stone, IAEA, INDC(NDS)-0833, 2021).", "Spin–orbit coupling is left out, which can move the gradients at and beside Au. In our tests it moved some heavy elements' by next to nothing, and Bi's in Bi₂Se₃ by over half."], "caution": "Some of these results are doubtful; see the notes after them.", "values": {"sites": {"Ba": {"Vzz_1e21_V_per_m2": -5.44, "asymmetry": 0.0, "isotope": "137Ba", "quadrupole_coupling_size_MHz": 31.1, "highest_NQR_line_MHz": 15.5}, "Au": {"Vzz_1e21_V_per_m2": -12.2, "asymmetry": 0.17, "Vzz_axis": "towards a neighbouring Al", "isotope": "197Au", "quadrupole_coupling_size_MHz": 162, "highest_NQR_line_MHz": 81.2}, "Al": {"Vzz_1e21_V_per_m2": 5.3, "asymmetry": 0.0, "isotope": "27Al", "quadrupole_coupling_size_MHz": 18.8, "highest_NQR_line_MHz": 5.63}}}, "structure": {"cell": {"a": 6.891, "c": 13.143}, "sites": [["Ba", "3a", 0, 0, 0], ["Au", "18h", 0.1341, 0.8659, 0.2312], ["Al", "3b", 0, 0, 0.5]], "relaxed_in": "r²SCAN", "starting_structure": "a calculated one from the Alexandria database"}, "ground_state": {"method": "r²SCAN", "program": "dft", "energy_above_hull_meV_per_atom": 51, "magnetic_order": "none"}, "notes_on_the_results": {"notes": ["By Löwdin's projections in the DFT code, Au's d orbitals hold 9.73 electrons, and dxy + dx²−y² − (dxz + dyz)/2 − dz² is +0.07, with z along the axis of Vzz. These counts move charge from anions to cations, so they compare only between sites with like neighbours, and to about 0.03 electron. A positive imbalance makes Vzz more positive, but uneven p orbitals, which aren't counted, often outweigh it.", "The gradient at Au is less sure than the known error says. Those of linear gold(I) were 11 to 38% too small, and those of square-planar gold(III) up to 1.9 mm/s off, most of all where the measured one is near zero.", "At Ba and Al, a coarser mesh of k-points may change the gradient by up to a quarter, or by 0.04 × 10²¹ V/m² where it is small."]}, "run_times": {"this_property": ["r²SCAN single point with electric field gradients (8 atoms, 2,160 k-points): 72 s on 4 vCPUs (Intel Xeon).", "r²SCAN single point with electric field gradients on a coarser k-mesh as a check (8 atoms, 11×11×11 k-mesh): 1.8 min on 4 vCPUs (Intel Xeon).", "r²SCAN single point (8 atoms, 676 k-points): 25 s on 4 vCPUs (AMD EPYC).", "Together these used 14 vCPU-minutes."]}}